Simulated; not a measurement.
{"formula": "Ba2Ni5Ge3", "space_group": "Ibam", "property": "electric field gradients and quadrupole couplings", "method": {"name": "r²SCAN", "program": "our DFT code", "known_error": "In our tests on 74 crystals, 83 quadrupole couplings of various elements lay typically 10% from the measured ones, and within 25% four times in five, though small ones can be far off."}, "notes": ["The gradients are for atoms at rest. Vzz is the tensor's principal value of largest size. A coupling is the size of eQVzz/h, for the isotope's tabulated quadrupole moment Q (Stone, IAEA, INDC(NDS)-0833, 2021). A site's number counts its element's sites in the structure's order."], "caution": "Some of these results are doubtful; see the notes after them.", "structure": {"cell": {"a": 11.387, "b": 9.643, "c": 7.915}, "sites": [["Ba", "8j", 0.2432, 0.3813, 0], ["Ni", "4a", 0, 0, 0.25], ["Ni", "8g", 0, 0.2513, 0.25], ["Ni", "8j", 0.0404, 0.6206, 0], ["Ge", "4b", 0.5, 0, 0.25], ["Ge", "8j", 0.0339, 0.1359, 0]], "relaxed_in": "r²SCAN", "starting_structure": "a guess, made by putting other elements into a known structure and scaling its cell"}, "values": {"sites": {"Ba": {"Vzz_1e21_V_per_m2": -17.2, "asymmetry": 0.32, "Vzz_axis": "along a (along its bonds to Ge and Ni)", "isotope": "137Ba", "quadrupole_coupling_size_MHz": 97.9, "highest_NQR_line_MHz": 49.8}, "Ni1": {"Vzz_1e21_V_per_m2": -4.22, "asymmetry": 0.8, "isotope": "61Ni", "quadrupole_coupling_size_MHz": 16.5, "highest_NQR_line_MHz": 9.11}, "Ni2": {"Vzz_1e21_V_per_m2": 2.46, "asymmetry": 0.06, "isotope": "61Ni", "quadrupole_coupling_size_MHz": 9.64, "highest_NQR_line_MHz": 4.82}, "Ni3": {"Vzz_1e21_V_per_m2": 4.31, "asymmetry": 0.36, "isotope": "61Ni", "quadrupole_coupling_size_MHz": 16.9, "highest_NQR_line_MHz": 8.62}, "Ge1": {"Vzz_1e21_V_per_m2": 14.2, "asymmetry": 0.03, "isotope": "73Ge", "quadrupole_coupling_size_MHz": 67.5, "highest_NQR_line_MHz": 11.2}, "Ge2": {"Vzz_1e21_V_per_m2": -13.3, "asymmetry": 0.7, "isotope": "73Ge", "quadrupole_coupling_size_MHz": 62.9, "highest_NQR_line_MHz": 10.0}}}, "ground_state": {"method": "r²SCAN", "program": "our DFT code", "energy_above_hull_meV_per_atom": 135, "magnetic_order": "none"}, "notes_on_the_results": {"notes": ["The gradient at Ni1, Ni2 and Ni3 is less sure than the known error says. In our repeats of gradients over 0.3 × 10²¹ V/m² that passed our other checks, our DFT code's and VASP's sizes differed by over a quarter at 17 of 48 sites of Ni and 12 of 44 of Ir, against 4% of all others.", "At Ni1, Ni2, Ni3, Ge1 and Ge2, a coarser mesh of k-points may change the gradient by up to a quarter, or by 0.04 × 10²¹ V/m² where it is small.", "The remaining notes are on the crystal's structure and ground state.", "The crystal's relaxation moved far from the starting structure."]}, "run_times": {"this_property": ["Our DFT code, r²SCAN single point with electric field gradients, 2 runs (20 atoms): 28 s (256 k-points) and 42 s (500 k-points) on 16 vCPUs (Intel Xeon)."]}}